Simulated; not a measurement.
{"formula": "HfZr5N6", "space_group": "C2/m", "property": "surface energy and work function", "of": {"face": "(1 0 -1)", "termination": "HfZr5N6, with HfZr5N6 at 2.29 Å beneath it as cut"}, "method": {"name": "r²SCAN on a slab", "program": "dft", "known_error": "In our r²SCAN tests, work functions were 0.2 eV too low on average and up to 0.7 (37 faces of 16 crystals), and five elements' mean surface energies within 21% of measurement; compounds' are untested."}, "notes": ["The surface stress is rough: in our test on one face of a metal, it went from 0.8 to 1.9 N/m with the mesh and the thickness.", "The cut breaks 25.5 Zr–Zr (3.23 to 3.24 Å), 15.9 Zr–N (2.29 to 2.32 Å), 12.7 Hf–Zr (3.24 Å) and 3.2 Hf–N (2.25 Å) bonds per nm², for the two new faces together.", "The slab is bare and stoichiometric. A learned potential (PET-OMat) chose its cut and starting positions, from which r²SCAN relaxed it. A reconstruction may have been missed, and no other thickness was tried.", "The values leave out spin–orbit coupling."], "values": {"surface_energy_J_per_m2": 1.59, "work_function_eV": 2.15, "tensile_surface_stress_averaged_over_directions_N_per_m": 4.1, "outer_atoms_move_out_from_slab_middle_A": {"N": 0.06, "Hf": -0.12, "Zr": -0.12}}, "structure": {"cell": {"a": 5.607, "b": 9.709, "c": 5.603, "beta": 109.46}, "sites": [["Hf", "2a", 0, 0, 0], ["Zr", "2d", 0, 0.5, 0.5], ["Zr", "4g", 0, 0.3328, 0], ["Zr", "4h", 0, 0.1677, 0.5], ["N", "4i", 0.2456, 0, 0.7536], ["N", "8j", 0.2458, 0.1638, 0.246]], "relaxed_in": "r²SCAN", "starting_structure": "a calculated one from the Alexandria database", "slab": {"atoms": 60, "thickness_A": 11.4, "surface_cell": {"a": 6.47, "b": 9.71, "gamma": 90.0}}}, "ground_state": {"method": "r²SCAN", "program": "dft", "energy_above_hull_meV_per_atom": 27, "magnetic_order": "none"}, "run_times": {"this_property": ["The learned potential PET-OMat, first guess at the structure, which DFT may not use (12 atoms): 10 s on 4 vCPUs (AMD EPYC).", "The learned potential PET-OMat, screening and relaxations of candidate slabs, 3 runs (at most 112 atoms): from 21 s (1 face) to 3.3 min (17 faces) on 16 vCPUs, summing to 4.1 min.", "r²SCAN relaxation in a fixed cell, 3 runs (cell with vacuum): from 51 s (36 atoms, 49 k-points, 6 steps) to 71 s (60 atoms, 20 k-points, 8 steps) on 16 vCPUs, summing to 2.9 min.", "r²SCAN single point, 2 runs: 5.4 min (12 atoms, 1,566 k-points) and 13 min (60 atoms, 54 k-points, cell with vacuum) on 4 vCPUs.", "r²SCAN single point, 4 runs: from 38 s (36 atoms, 100 k-points, cell with vacuum) to 58 s (12 atoms, 1,400 k-points) on 16 vCPUs, summing to 3.1 min.", "Together these used 3.9 vCPU-hours.", "These runs were for 3 cuts of its faces together."]}}